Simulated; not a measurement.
{"formula": "RbMnCl3·2H2O", "space_group": "P-1", "property": "magnetic ground state among collinear orders", "method": {"name": "r²SCAN+U (U = 1.7 eV on Mn)", "program": "dft", "known_error": "On oxides and halides with a U in our tests, it told rightly whether a magnet has a net moment or is an antiferromagnet in 158 of 184, missed measured ordered moments by 0.3 μB on average, and gave an order to 10 of 11 that really have none. Its competing phases and elements may have used one too. Put on one zero, their energies agreed within 0.13 meV per atom in nine of ten, but about one magnetic run in fifty ended in another state."}, "notes": ["The moments are spins alone, and a site's is that within a sphere whose radius is about 0.4 of its atom's shortest bond.", "A label such as Cl2 counts that element's sites, in the structure's order.", "In our tests on five chlorides and bromides, the gap in r²SCAN with a U was up to 1.5 eV too narrow."], "caution": "Some of these results are doubtful; see the notes after them.", "structure": {"cell": {"a": 6.579, "b": 7.024, "c": 8.997, "alpha": 91.91, "beta": 108.27, "gamma": 113.06}, "sites": [["Rb", "2i", 0.24, 0.0642, 0.3291], ["Mn", "2i", 0.4989, 0.3309, 0.8308], ["O", "2i", 0.2487, 0.7523, 0.999], ["O", "2i", 0.2439, 0.4251, 0.6701], ["H", "2i", 0.0866, 0.7164, 0.9907], ["H", "2i", 0.1239, 0.4544, 0.694], ["H", "2i", 0.2491, 0.4735, 0.5704], ["H", "2i", 0.2687, 0.8158, 0.9065], ["Cl", "2i", 0.2601, 0.5801, 0.3465], ["Cl", "2i", 0.2545, 0.2816, 0.0085], ["Cl", "2i", 0.2728, 0.9533, 0.693]], "relaxed_in": "r²SCAN+U (U = 1.7 eV on Mn)", "starting_structure": "a measured one from the Crystallography Open Database"}, "values": {"magnetic_order": "antiferromagnetic", "kind_of_order_is_decided_in_this_method": true, "net_moment_μB_per_formula_unit": 0.0, "site_moments_μB": {"Mn": [4.25, -4.25], "Cl2": [0.04, -0.04]}, "list_of_orders": [{"order": "the ground state's order (spins opposed in none of the Mn–Mn pairs at 3.79 Å, none at 5.64 Å, all at 5.75 Å and all at 6.49 Å)", "energy_meV_per_magnetic_atom": -1.2}, {"order": "spins opposed in none of the Mn–Mn pairs at 3.79 Å, all at 5.64 Å, all at 5.75 Å and all at 6.49 Å", "energy_meV_per_magnetic_atom": -1.1}, {"order": "spins opposed in none of the Mn–Mn pairs at 3.79 Å, all at 5.64 Å, all at 5.75 Å and none at 6.49 Å", "energy_meV_per_magnetic_atom": -0.8}, {"order": "spins opposed in none of the Mn–Mn pairs at 3.79 Å, none at 5.64 Å, all at 5.75 Å and none at 6.49 Å", "energy_meV_per_magnetic_atom": -0.7}, {"order": "spins opposed in all of the Mn–Mn pairs at 3.79 Å, all at 5.64 Å, none at 5.75 Å and all at 6.49 Å", "energy_meV_per_magnetic_atom": -0.5}, {"order": "parallel spins", "energy_meV_per_magnetic_atom": 0}]}, "ground_state": {"method": "r²SCAN+U", "program": "dft", "energy_above_hull_meV_per_atom": 0}, "notes_on_the_results": {"notes": ["By their coarse meshes of k-points, the list's energies can be several meV off.", "Spins are parallel out to 5.64 Å, and opposed in all of the Mn–Mn pairs at 5.75 Å and in all at 6.49 Å. The spins form (1 0 −1) layers 1.9 to 3.8 Å apart, two up and two down.", "This is the lowest state found from 16 collinear starts. The list's distances and energies, per Mn, are from rougher runs with fewer k-points, on the structure relaxed from parallel spins. With the full k-points, and relaxed only where that promised a gain, this state lies 1.2 meV per Mn below parallel spins. Relaxing this order promised next to no gain, so its structure is the one to which the parallel start relaxed. The list leaves out further states, from −0.7 up."]}}